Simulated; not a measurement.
{"formula": "LaTiPt2Zn", "space_group": "I-4m2", "property": "magnetocrystalline anisotropy and orbital moments", "method": {"name": "r²SCAN with spin–orbit coupling, in the projected form, by second variation, summed by tetrahedra", "program": "dft", "known_error": "On 20 ferromagnetic metals in our tests, given their measured structures and orders, it had the measured easy direction for 16 and the anisotropy constant within a factor of two for 10, but another order can reverse its sign. r²SCAN has no unique form for spins that can tilt. On 60 random magnets with small cells, in the DFT code but with smearing, older PAW data and coarser k-meshes, the spin–orbit part in its multicollinear form, which we trust less, differed from the projected form's by a median of 21%, and had the other sign for 6. In the projected form, second variation came within 10% of self-consistent runs for 56 of the 58 of those that had both."}, "notes": ["With so heavy an element, second variation can be a third off a self-consistent result.", "The anisotropy is for 0 K, and includes the dipolar energy. We haven't tested the orbital moments against measurements."], "caution": "The crystal's structure or ground state is in some doubt; see the notes after the results.", "values": {"anisotropy_constant_MJ_per_m3": -0.63, "anisotropy_energy_meV_per_magnetic_atom": -0.39, "easy_plane_at_right_angles_to": "c", "direction_is_clear_of_the_k_point_error": true, "orbital_moments_μB": {"spins along c": {"La": -0.016, "Ti": 0.022}, "spins along a": {"La": -0.011, "Ti": 0.002}}}, "structure": {"cell": {"a": 4.067, "c": 11.988}, "sites": [["La", "2a", 0, 0, 0], ["Ti", "2c", 0, 0.5, 0.25], ["Pt", "4e", 0, 0, 0.3853], ["Zn", "2d", 0, 0.5, 0.75]], "relaxed_in": "r²SCAN", "starting_structure": "a calculated one from the Alexandria database"}, "ground_state": {"method": "r²SCAN", "program": "dft", "energy_above_hull_meV_per_atom": 52, "magnetic_order": "ferromagnetic"}, "notes_on_the_results": {"notes": ["Spin–orbit coupling is added to the collinear state by second variation. In r²SCAN the spin moments within atomic spheres are Ti 0.22 μB.", "The spins lie in the plane at right angles to c. Along c they cost 0.389 meV per magnetic atom more, so K = −0.63 MJ/m³, to within about 0.20 from the k-points and how they are summed.", "In meV per magnetic atom, the energy along a less that along c is made of −0.139 from spin–orbit coupling in second variation with smearing, −0.249 from removing the smearing and +0.000 from the dipolar fields between the atoms (without a sample's shape). Half the change in each element's spin–orbit energy is La −0.050, Ti +0.012, Pt −0.036, Zn −0.015. That splits what two elements cause together equally between them, and would add up to the first part if second order were exact. Here the shares add up to −0.089, which is far from it, so they are at best a rough guide to which element causes the anisotropy.", "Orbital moments are means over a site's atoms, projected on orthogonalised (Löwdin) atomic orbitals, in second variation, and positive where parallel to the atom's spin.", "The dipolar part is summed over the spin density of the run without spin–orbit coupling. It leaves out each atom's field on itself, taking an atom to be all the points that lie nearest to it.", "In its projected form, r²SCAN sees the spin density only along the direction that is being tested, so a tilt of the spins away from that direction has no exchange field.", "The finest k-mesh has 13,824 points. The directions' energies are summed on it by tetrahedra, which have no smearing but converge more slowly with the k-mesh. The density, the spin and orbital moments and the elements' shares have a Gaussian smearing of 0.1 eV. The PAW data and the cutoff, of 627 eV, are the defaults of the DFT code.", "The remaining notes are on the crystal's structure and ground state.", "DFT often gives a metal weak moments that the real one lacks, so this one's may not be real."]}, "run_times": {"this_property": ["r²SCAN single point (5 atoms, 512 k-points, spin-polarised): 35 s on 4 vCPUs (Intel Xeon).", "NumPy and SciPy, dipolar sum over the spin density: 4 s on 4 vCPUs (Intel Xeon).", "r²SCAN single point with force-theorem magnetic anisotropy, continued from the converged state, 3 runs (5 atoms, 512 k-points, spin-polarised): from 66 s to 8.5 min (13,824-point k-mesh for the non-self-consistent bands) on 4 vCPUs (Intel Xeon), summing to 14 min.", "Together these used 58 vCPU-minutes."]}}